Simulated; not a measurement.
{"formula": "Fr2CuMnS4", "space_group": "Fddd", "property": "refractive index and optical absorption", "method": {"name": "r²SCAN+rVV10 by independent particles, moved to HSE06's gap, without excitons, local fields, phonons or spin–orbit coupling", "program": "dft", "known_error": "We have no test on magnets, and in our tests on 54 other crystals with direct gaps over 1.2 eV, it missed the refractive index measured below the gap by 3% on average."}, "notes": ["In a magnet one shift for all transitions is crude, and those within an ion's own shell, which colour many such crystals, are missing.", "HSE06 can hold up moments and open a false gap in a compound that is really a metal, as many with one d electron or a mixed valence are.", "The onsets share the error of HSE06's gap. In our tests on 44 magnetic insulators of 3d metals, HSE06 missed the measured gap, mostly an edge of absorption, by 0.7 eV on average, and was usually too wide.", "Coordinates of k are in the reciprocal axes of the conventional cell.", "The remaining notes are on the crystal's structure and ground state.", "Nearly all the compounds of Fr from which the hull is built are copies of like elements' compounds, so a missing competing phase is likelier than usual.", "Without a U, the gap in r²SCAN+rVV10 of a compound with moments on an open d shell can be several times too narrow.", "r²SCAN+rVV10 can choose the wrong magnetic order, or give one to a crystal that really has none."], "caution": "Some of these results are doubtful; see the notes after them.", "structure": {"origin_choice": 2, "cell": {"a": 5.546, "b": 13.854, "c": 24.305}, "sites": [["Fr", "16g", 0.125, 0.125, 0.3012], ["Cu", "8a", 0.125, 0.125, 0.125], ["Mn", "8b", 0.125, 0.125, 0.625], ["S", "32h", 0.1056, 0.2874, 0.8254]], "relaxed_in": "r²SCAN+rVV10", "starting_structure": "a guess, made by putting other elements into another crystal's structure, with its cell estimated from like compounds, by learned potentials and a fit to DFT's volumes"}, "values": {"refractive_index_at_long_wavelengths": 2.7, "electronic_permittivity": 7.3, "refractive_index_at_589_nm": 2.2, "refractive_index_at_589_nm_by_polarisation": {"along a": 1.98, "along b": 2.27, "along c": 2.34}, "birefringence_at_long_wavelengths": 0.883, "birefringence_at_589_nm": 0.362, "abbe_number": null, "onset_of_direct_absorption_at_1_per_μm_eV": 1.0, "onset_above_band_gap_eV": 0.17, "onset_of_direct_absorption_at_10_per_μm_eV": 1.07, "direct_absorption_at_589_nm_per_μm": 9.8, "efficiency_of_an_ideal_solar_cell_0.5_μm_thick_by_direct_absorption_percent": 24.1}, "ground_state": {"method": "r²SCAN+rVV10", "program": "dft", "energy_above_hull_meV_per_atom": 17, "magnetic_order": "ferromagnetic", "kind_of_order_is_decided_in_this_method": false}, "notes_on_the_results": {"notes": ["Every transition is moved up by 0.35 eV, which makes the least direct gap 1.00 eV, as in HSE06. The band gap in HSE06 is 0.83 eV, and without phonons nothing is absorbed between the two.", "The transition across r²SCAN+rVV10's least direct gap, at the zone-boundary point k = (0.5, 0.5, 0.5), is weak: its Kane energy 2|p|²/m is 0.14 eV, as a mean over polarisations (0.35 along a, 0.00 along b and 0.08 along c). That is summed over the 2 transitions within about 0.03 eV of the lowest. The first transition at that point whose mean Kane energy is 1 eV or more lies 2.77 eV higher. But absorption is strong just above that gap, so the transition across the least direct gap doesn't describe the edge.", "Some polarisation reaches 1 per μm at 1.00 eV, and at 1.11 eV all of them do, a spread of 0.11 eV. By axis, it is first reached at 1.00 eV along a, 1.11 eV along b and 1.00 eV along c.", "Up to 8 eV, the mean ε₂, smoothed by 0.1 eV, has 5 peaks, of which the lowest in energy and the most prominent are 6.4 at 1.4 eV, 3.7 at 3.7 eV, 4.7 at 5.3 eV and 3.8 at 6.4 eV.", "Light of 589 nm lies above the direct gap, so the index there is the real part of a complex one, which we haven't tested and which can change fast with the wavelength. The mean index rises by 0.1171 from 656 to 486 nm, for an Abbe number of 10.3, which doesn't count, since the crystal absorbs at or near those wavelengths.", "Sunlight (AM1.5G) offers 52.8 mA/cm² above the band gap of 0.83 eV, of which a film 500 nm thick on a mirror, with no reflection at its front, absorbs 48.1 by direct transitions. With only the radiative loss of a perfect absorber with that gap, a film's efficiency would be 24.1%.", "The remaining notes are on the crystal's structure and ground state.", "The magnetic order is undecided, since the lowest states are too close to rank with confidence."]}, "run_times": {"this_property": ["HSE06 single point with band energies, 2 runs (16 atoms, 12 k-points, bands at 6 k-points, spin-polarised): 32 to 54 s each on 32 vCPUs (Intel Xeon).", "PBEsol+U single point, 2 runs (16 atoms, 9 k-points, spin-polarised): 22 to 24 s each on 4 vCPUs (Intel Xeon).", "PBEsol+U search for the lowest filling of the orbitals (16 atoms, 9 k-points, spin-polarised, light settings): 65 s on 4 vCPUs (Intel Xeon).", "r²SCAN+rVV10 single point with independent-particle optics, 2 runs (16 atoms, 192 k-points, spin-polarised): 2.7 min (1 k-point for the optics, 36 empty bands) and 16 min (93 empty bands, k·p interpolation between the k-points) on 16 vCPUs (Intel Xeon).", "Together these used 5.8 vCPU-hours."]}}